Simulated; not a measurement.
{"formula": "BaIn2As2", "space_group": "R-3m", "property": "electric field gradients and quadrupole couplings", "method": {"name": "r²SCAN+rVV10", "program": "dft", "known_error": "These runs use's own PAW data, which differ from the ground state's."}, "notes": ["The gradients are for atoms at rest. Vzz is the tensor's principal value of largest size. A coupling is the size of eQVzz/h, for the isotope's tabulated quadrupole moment Q (Stone, IAEA, INDC(NDS)-0833, 2021).", "Spin–orbit coupling is left out, which can move the gradients at and beside In. In our tests it moved some heavy elements' by next to nothing, and Bi's in Bi₂Se₃ by over half."], "caution": "Some of these results are doubtful; see the notes after them.", "values": {"sites": {"Ba": {"Vzz_1e21_V_per_m2": -1.72, "asymmetry": 0.0, "isotope": "137Ba", "quadrupole_coupling_size_MHz": 9.79, "highest_NQR_line_MHz": 4.9}, "In": {"Vzz_1e21_V_per_m2": -10.6, "asymmetry": 0.0, "isotope": "115In", "quadrupole_coupling_size_MHz": 198, "highest_NQR_line_MHz": 33.1}, "As": {"Vzz_1e21_V_per_m2": -8.46, "asymmetry": 0.0, "Vzz_axis": "along c", "isotope": "75As", "quadrupole_coupling_size_MHz": 63.6, "highest_NQR_line_MHz": 31.8}}}, "structure": {"cell": {"a": 4.31, "c": 27.83}, "sites": [["Ba", "3a", 0, 0, 0], ["In", "6c", 0, 0, 0.4501], ["As", "6c", 0, 0, 0.2568]], "relaxed_in": "r²SCAN+rVV10", "starting_structure": "a calculated one from the Alexandria database"}, "ground_state": {"method": "r²SCAN+rVV10", "program": "dft", "energy_above_hull_meV_per_atom": 6, "magnetic_order": "none"}, "notes_on_the_results": {"notes": ["By Löwdin's projections in the DFT code, As's p orbital along the axis of Vzz holds 1.36 electrons, and the two across it 1.23 each on average. These counts move charge from anions to cations, so they compare only between sites with like neighbours, and to about 0.03 electron. In our tests an imbalance of under 0.2 electron followed the gradient poorly.", "At Ba and In, a coarser mesh of k-points may change the gradient by up to a quarter, or by 0.04 × 10²¹ V/m² where it is small.", "The remaining notes are on the crystal's structure and ground state.", "The crystal lies 6 meV per atom above another structure of this formula, one built by analogy with a form of BaIn₂P₂, in space group P2_1/m.", "The ground state's bands, in r²SCAN+rVV10, touch or overlap only slightly, and that functional can close a real gap."]}, "run_times": {"this_property": ["r²SCAN+rVV10 single point with electric field gradients (5 atoms, 3,200 k-points): 92 s on 4 vCPUs (Intel Xeon).", "r²SCAN+rVV10 single point with electric field gradients on a coarser k-mesh as a check (5 atoms, 1,350 k-points): 46 s on 4 vCPUs (Intel Xeon).", "r²SCAN+rVV10 single point (5 atoms, 338 k-points): 10 s on 4 vCPUs (AMD EPYC).", "Together these used 9.9 vCPU-minutes."]}}